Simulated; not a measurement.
{"formula": "CuGa3P2Se2", "space_group": "P-4m2", "property": "vacancy", "of": {"defect": "Cu vacancy", "charge": 0}, "method": {"name": "r²SCAN supercell, relaxed in a fixed cell", "program": "dft", "known_error": "In 25 pure metals the vacancy's energy was 0.3 eV from the measured one on average and up to 1.1 eV off, and five vacancies other than O's in compounds with a gap were 0.2 to 1.1 eV too low; no alloy or metallic compound was checked, and of magnetic compounds only two oxides, whose O vacancies were 0.3 and 0.9 eV too high."}, "notes": ["It is in a supercell of 64 atoms that repeats every 11.0 Å.", "In the compound the chemical potential of Cu is at most its element's, and wherever it is lower, the vacancy costs less by as much.", "This functional tends to spread holes that may really be localised, with a distortion and a deep level, and no starting structure was made to localise a single one.", "Only the neutral defect was calculated, though in a crystal with a gap a charged one may cost less.", "The remaining notes are on the crystal's structure and ground state.", "r²SCAN puts Cu's and Ag's filled d levels too high, so such a compound's gap is typically 0.6 to 1.1 eV too narrow, and can close."], "caution": "Some of these results are doubtful; see the notes after them.", "values": {"formation_energy_with_its_atom_put_in_its_element_eV": 0.15, "the_same_with_no_atom_moved_eV": 0.38, "element_as": "fcc Cu (space group Fm-3m)", "change_of_net_moment_muB": null}, "structure": {"cell": {"a": 3.884, "c": 11.143}, "sites": [["Cu", "1a", 0, 0, 0], ["Ga", "1d", 0, 0, 0.5], ["Ga", "2f", 0.5, 0.5, 0.2578], ["P", "2g", 0, 0.5, 0.3783], ["Se", "2g", 0, 0.5, 0.8745]], "relaxed_in": "r²SCAN", "starting_structure": "a calculated one, made by putting other elements into a structure from the Materials Project or the Crystallography Open Database and relaxing it with the learned potential PET-OMat"}, "ground_state": {"method": "r²SCAN", "program": "dft", "energy_above_hull_meV_per_atom": 8, "magnetic_order": "none"}, "notes_on_the_results": {"notes": ["Relaxing moves the nearest atoms: 4 Se by 0.11 Å inwards.", "It has no moment in this cell, where both spins share an odd number of electrons equally, though a lone vacancy would have at least one unpaired. The crystal's gap in r²SCAN is 0.85 eV, and the vacancy leaves 1.0 holes in the valence band or near it. Electrons or holes crowd the band of so small a cell, and an estimate of that, 0.22 eV, has been taken off the energy. Even so, the vacancy's energy can lie 0.5 eV from a lone one's.", "A learned potential (PET-OMat) gave DFT its first guess, and found no other low minimum by pushing the atoms around this vacancy."]}, "run_times": {"this_property": ["The learned potential PET-OMat, relaxations of a supercell with a vacancy (63 atoms, 1 defect position): 33 s on 16 vCPUs (AMD EPYC).", "r²SCAN relaxation in a fixed cell, 2 runs (8 k-points, 4 steps): 24 s (63 atoms) and 26 s (64 atoms) on 16 vCPUs (AMD EPYC).", "r²SCAN single point, 3 runs (63 atoms): from 36 s (8 k-points, spin-polarised) to 55 s (36 k-points) on 16 vCPUs (AMD EPYC), summing to 2.1 min.", "r²SCAN single point, 3 runs: from 8 s (8 atoms, 64 k-points) to 62 s (63 atoms, 8 k-points) on 4 vCPUs (Intel Xeon), summing to 87 s.", "Together these used 62 vCPU-minutes.", "Its runs, timed or not, include those on the perfect crystal, but not any shared ones behind its element's energy."]}}